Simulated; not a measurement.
{"formula": "Bi2WO6", "space_group": "Pca2_1", "property": "point defect", "of": {"defect": "W on Bi's site", "site": ["Bi", "4a", 0.0242, 0.5768, 0.4917]}, "method": {"name": "HSE06 supercell at one k-point, with the atoms held where r²SCAN left them after a search in PBEsol, and corrected for its size", "program": "VASP 6.6.1, with our DFT code for the band gap and the permittivities, and pydefect 0.10.1 for the correction", "known_error": "This sort of defect wasn't checked systematically, but donors' levels deeper than 0.1 eV were 0.3 eV from measured ones on average, and anion vacancies' 0.5 eV."}, "notes": ["Charges from +3 to +1 were calculated, in a supercell of 144 atoms whose images lie 11.0 Å apart. There, at one mean-value k-point, away from Γ, VASP relaxed nine defect structures with PBEsol, and then, with r²SCAN, the best at each charge that the defect held. A relaxation stops, often at its first step in the second functional, once it is predicted to gain under 4 meV more in the first or 8 meV in the second, and that gain is counted. One that runs out of steps may have up to 50 meV left. The size correction (after Kumagai and Oba) uses a static permittivity of 34 to 49 by axis. Of two sites it is on the one that is lowest at a charge of +3, by 0.01 eV in PBEsol. Its other charges were started only there, and on another site its levels may differ.", "Where W has a partly filled d or f shell, its levels are less sure, since its structures and spins come from semilocal functionals, and a hybrid too can misplace such a shell.", "Each charge's spin was chosen at a k-point that splits degenerate levels, and in PBEsol unless another came close there, so a higher one may be the true one. Only the nearest neighbours are listed, so longer bonds may be left out.", "In such a compound of Bi and W, HSE06's gap may be too wide as well as too narrow, and the levels' depths err with it."], "caution": "Some of these results are doubtful; see the notes after them.", "values": {"host_band_gap_eV": 3.35, "stable_charges": null, "transition_levels": [{"charges": "+3/+2", "above_valence_band_eV": 2.57, "below_conduction_band_eV": 0.79}, {"charges": "+2/+1", "above_valence_band_eV": null, "below_conduction_band_eV": null}, {"charges": "+1/0", "above_valence_band_eV": null, "below_conduction_band_eV": null}]}, "structure": {"cell": {"a": 5.48, "b": 16.569, "c": 5.5}, "sites": [["Bi", "4a", 0.0228, 0.0768, 0], ["Bi", "4a", 0.0242, 0.5768, 0.4917], ["W", "4a", -0.0042, 0.7503, 0.0297], ["O", "4a", 0.0701, 0.1422, 0.6092], ["O", "4a", 0.0755, 0.643, 0.0977], ["O", "4a", 0.2149, 0.7694, 0.7952], ["O", "4a", 0.2283, 0.2688, 0.8498], ["O", "4a", 0.2356, 1.0003, 0.2863], ["O", "4a", 0.2352, 0.5005, 0.7766]], "relaxed_in": "r²SCAN", "starting_structure": "a measured one from the Crystallography Open Database"}, "ground_state": {"method": "r²SCAN", "program": "our DFT code", "energy_above_hull_meV_per_atom": 0, "magnetic_order": "none"}, "notes_on_the_results": {"notes": ["VASP then ran HSE06 on three of the defect's structures and on the perfect cell, with the atoms held. Those are the states that were stable in r²SCAN or might become so, with any other spin that lay lowest in PBEsol but that neither of the two could hold, and the hybrid hasn't tested any other charge. The valence-band top is the perfect cell's highest level, moved by r²SCAN's step from its k-point to the true top, and the gap of 3.4 eV is HSE06's by our DFT code. These values leave out spin–orbit coupling, which narrows the ground state's gap by 0.03 eV.", "As the Fermi level rises through the gap, the defect's charge seems to go from +3 to +2, then +1, then 0. (+3/+2) lies 2.57 eV above the valence-band top and 0.79 eV below the conduction-band bottom. (+2/+1) isn't settled: at a charge of +1, a further electron may well be held like the one before it, but this method can't show by how much. (+1/0) isn't settled: at a charge of +1, a further electron may well be held like the one before it, but this method can't show by how much. It isn't known whether the defect can turn negative.", "Counting from the valence-band top, the study from r²SCAN's energies, in the same gap, has (+3/+2) at 2.68 eV; (+2/+1) not settled; (+1/0) not settled. That study's energy at a charge of +2 isn't plain r²SCAN's, whose self-interaction tends to spread a carrier. The trapped electron's energy is taken from its orbital, as calculated in the same structure without that carrier. Not all of that study's levels are settled.", "At a charge of +3, it has 6 O at 1.82 to 2.08 Å, where Bi had 6 O at 2.18 to 2.57 Å, and lies 0.4 Å off the site, and 3 O atoms have moved 0.6 to 0.8 Å towards the defect's site. At a charge of +2, with one unpaired electron and 82% of the atoms' spin on one W, it has 6 O at 1.82 to 2.43 Å, where Bi had 6 O at 2.18 to 2.57 Å, and lies 0.4 Å off the site, and one O atom has moved 0.9 Å towards the defect's site.", "With self-interaction taken out, the study in r²SCAN traps an electron 0.67 eV from the conduction-band bottom, at a charge of +2. Methods can differ by half an eV or more on such a carrier, even on one structure.", "The remaining notes are on the crystal's structure and ground state.", "Without spin–orbit coupling, a wide gap in r²SCAN of an oxide of Bi is typically within about 10% of the measured edge of absorption."]}, "run_times": {"this_property": ["Our DFT code, r²SCAN single point (36 atoms, 18 k-points): 54 s on 4 vCPUs (Intel Xeon Platinum 8488C).", "Our DFT code, HSE06 single point with band energies (36 atoms, 18 k-points, bands at 1 k-point): 3.6 min on 16 vCPUs (AMD EPYC).", "Our DFT code, r²SCAN single point with band energies (36 atoms, 36 k-points, bands at 4 k-points): 41 s on 4 vCPUs (AMD EPYC).", "Our DFT code, r²SCAN DFPT Γ-point phonons, permittivity and Born charges with their ground state (36 atoms, 32 k-points, further k-points of its own for the field's response): 10 s on one H100 GPU.", "pydefect, finite-size charge corrections, 23 runs: 2 to 7 s each on 4 vCPUs, summing to 74 s.", "Its runs, timed or not, include those on the perfect crystal, and the semilocal search for the defect's structures."]}}